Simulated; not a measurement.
{"series": "Capture at the (0/-1) level of Ni on a group-IV site, in several hosts", "what_changes": "the host", "about": "These values are gathered from the members' own records, and the series may have further members that aren't given here. A pair of members is compared in the methods that have both. The methods disagree on it if two put it in opposite orders, each by more than any stated margin, and it's otherwise too close to tell if one is within that margin. Signs are counted likewise. A percentage is null where the mean size is within the margin. Agreement between methods doesn't show that they're right.", "quantities": [{"quantity": "the level above the valence band, in eV", "methods_and_checks": ["DFT, in supercells of 120 to 224 sites, with the screened hybrid HSE06, r²SCAN with 1/ε∞ of exact exchange (DD-r²SCAN), the middle-range hybrid HISS and plain r²SCAN. Each has its own band edges and its own curves, along the line between the two charges' minima. A small v is a vacancy. HSE06's levels passed their lab check, missing 55 measured ones, mostly in Si, Ge and GaN, by 0.13 eV on average (10% of the gap), while HISS's and r²SCAN's failed it. HSE06's differences within a host missed by 0.14 eV, nearly their own mean size, its only three in oxides were about 0.4 eV too shallow, and no gate oxide or silicon nitride was checked."], "members": [{"member": "Ni_Ge in germanium", "note": "Its own record has further notes.", "DD-r²SCAN": 0.2}, {"member": "Ni_Si in SiGe, ordered as zinc blende (the real alloy is random)", "note": "Its own record has further notes."}, {"member": "Ni_Si in silicon", "note": "Its own record has further notes.", "HSE06": 0.61, "HISS": 0.71, "r²SCAN": 0.48}, {"member": "Ni_Si in 3C-SiC", "HSE06": 0.93, "DD-r²SCAN": 1.06, "HISS": 1.08, "r²SCAN": 0.85}, {"member": "Ni_Si in 4H-SiC", "note": "It lies on the hexagonal site of Si.", "HSE06": 0.83, "DD-r²SCAN": 0.96, "HISS": 0.98, "r²SCAN": 0.76}, {"member": "Ni_C in diamond", "note": "Its own record has further notes.", "HSE06": 2.56, "DD-r²SCAN": 2.64, "HISS": 2.79, "r²SCAN": 2.25}]}, {"quantity": "the mean of the two charges' relaxation energies, in eV", "methods_and_checks": ["DFT, in supercells of 120 to 224 sites, with the screened hybrid HSE06, r²SCAN with 1/ε∞ of exact exchange (DD-r²SCAN), the middle-range hybrid HISS and plain r²SCAN. Each has its own band edges and its own curves, along the line between the two charges' minima. A small v is a vacancy. These missed their lab check: 20 in HSE06, mostly in GaN, were too large by 0.17 eV on average (53% of their mean), as an offset and not a factor, though changes within a host were good to 28%."], "members": [{"member": "Ni_Ge in germanium", "note": "Its own record has further notes. HSE06's, DD-r²SCAN's, HISS's and r²SCAN's rest on an extended curve. In DD-r²SCAN Ni_Ge(-1) changes its electronic state on the way to the conduction band, probably as its remaining hole hops to the carrier's atom."}, {"member": "Ni_Si in SiGe, ordered as zinc blende (the real alloy is random)", "note": "Its own record has further notes. DD-r²SCAN's, HISS's and r²SCAN's rest on an extended curve. In HISS Ni_Si(-1) changes its electronic state on the way to the conduction band, probably as its remaining hole hops to the carrier's atom.", "DD-r²SCAN": 0.15}, {"member": "Ni_Si in silicon", "note": "Its own record has further notes."}, {"member": "Ni_Si in 3C-SiC", "HSE06": 0.27, "DD-r²SCAN": 0.27, "HISS": 0.29, "r²SCAN": 0.25}, {"member": "Ni_Si in 4H-SiC", "note": "It lies on the hexagonal site of Si.", "HSE06": 0.27, "DD-r²SCAN": 0.27, "HISS": 0.29, "r²SCAN": 0.25}, {"member": "Ni_C in diamond", "note": "Its own record has further notes.", "HSE06": 0.2, "DD-r²SCAN": 0.2}]}, {"quantity": "the classical barrier to capturing an electron, in eV, where the level is in the gap and the curves give one under 2.5", "methods_and_checks": ["DFT, in supercells of 120 to 224 sites, with the screened hybrid HSE06, r²SCAN with 1/ε∞ of exact exchange (DD-r²SCAN), the middle-range hybrid HISS and plain r²SCAN. Each has its own band edges and its own curves, along the line between the two charges' minima. A small v is a vacancy. These missed their lab check: half of 16 in HSE06 were 0.12 to 2.3 eV where the measured activation energy is under 0.09, so a high one doesn't show that the real capture is slow."], "members": [{"member": "Ni_Ge in germanium", "note": "Its own record has further notes. HSE06's is 0.6 to 2.2, by where the extension begins. DD-r²SCAN's rests on an extended curve. In HSE06 the range of the electron's barrier includes an extension from a point at which two orbitals seem to mix, which tends to be too high. In DD-r²SCAN Ni_Ge(-1) changes its electronic state on the way to the conduction band, probably as its remaining hole hops to the carrier's atom."}, {"member": "Ni_Si in SiGe, ordered as zinc blende (the real alloy is random)", "note": "Its own record has further notes. HSE06's is not found, as too few points count. DD-r²SCAN's and r²SCAN's rest on an extended curve.", "r²SCAN": 0.09}, {"member": "Ni_Si in silicon", "note": "Its own record has further notes. HSE06's, DD-r²SCAN's and r²SCAN's rest on an extended curve."}, {"member": "Ni_Si in 3C-SiC", "HSE06": 0.86, "DD-r²SCAN": 1.34, "HISS": 1.65, "r²SCAN": 0.3}, {"member": "Ni_Si in 4H-SiC", "note": "It lies on the hexagonal site of Si. HSE06's is over 2.5."}, {"member": "Ni_C in diamond", "note": "Its own record has further notes. HSE06's is over 2.5."}]}, {"quantity": "the classical barrier to capturing a hole, in eV, where the level is in the gap and the curves give one under 2.5", "methods_and_checks": ["DFT, in supercells of 120 to 224 sites, with the screened hybrid HSE06, r²SCAN with 1/ε∞ of exact exchange (DD-r²SCAN), the middle-range hybrid HISS and plain r²SCAN. Each has its own band edges and its own curves, along the line between the two charges' minima. A small v is a vacancy. These missed their lab check: half of 16 in HSE06 were 0.12 to 2.3 eV where the measured activation energy is under 0.09, so a high one doesn't show that the real capture is slow."], "members": [{"member": "Ni_Ge in germanium", "note": "Its own record has further notes. HSE06's, DD-r²SCAN's, HISS's and r²SCAN's rest on an extended curve.", "HSE06": 0.0, "DD-r²SCAN": 0.01, "HISS": 0.0}, {"member": "Ni_Si in SiGe, ordered as zinc blende (the real alloy is random)", "note": "Its own record has further notes. HSE06's, DD-r²SCAN's, HISS's and r²SCAN's rest on an extended curve."}, {"member": "Ni_Si in silicon", "note": "Its own record has further notes. HSE06's is not found, as the level stops moving."}, {"member": "Ni_Si in 3C-SiC", "note": "HSE06's, DD-r²SCAN's, HISS's and r²SCAN's rest on an extended curve.", "HISS": 0.64}, {"member": "Ni_Si in 4H-SiC", "note": "It lies on the hexagonal site of Si. HSE06's, DD-r²SCAN's, HISS's and r²SCAN's rest on an extended curve."}, {"member": "Ni_C in diamond", "note": "Its own record has further notes. HSE06's is over 2.5."}]}]}